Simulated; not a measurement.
{"formula": "FeSbTe", "space_group": "P2_1/c", "property": "surface energy and work function", "of": {"face": "(0 1 0)", "termination": "SbTe, with 2 Fe at 0.91 Å beneath it as cut"}, "method": {"name": "r²SCAN on a slab", "program": "dft"}, "notes": ["The cut breaks 5.0 Fe–Sb (2.55 Å) and 5.0 Fe–Te (2.57 Å) bonds per nm², for the two new faces together.", "The slab is bare and stoichiometric. A learned potential (PET-OMat) chose its cut and starting positions, from which r²SCAN relaxed it.", "The values leave out spin–orbit coupling.", "The remaining notes are on the crystal's structure and ground state.", "A non-collinear magnetic order, of which none was calculated, may be lower.", "r²SCAN can give a metal moments that are too large, or that the real one lacks, and can choose the wrong order."], "caution": "Some of these results are doubtful; see the notes after them.", "values": {"surface_energy_J_per_m2": null, "work_function_eV": null}, "structure": {"cell": {"a": 6.573, "b": 6.41, "c": 6.565, "beta": 112.06}, "sites": [["Fe", "4e", 0.2474, 0.0008, 0.2469], ["Sb", "4e", 0.3581, 0.1459, 0.6417], ["Te", "4e", 0.1496, 0.6373, 0.3484]], "relaxed_in": "r²SCAN", "starting_structure": "a calculated one from the Materials Project", "slab": {"atoms": 24, "thickness_A": 12.8, "surface_cell": {"a": 6.57, "b": 6.56, "gamma": 112.1}}}, "ground_state": {"method": "r²SCAN", "program": "dft", "energy_above_hull_meV_per_atom": 82, "magnetic_order": "antiferromagnetic"}, "notes_on_the_results": {"notes": ["The slab, or the cell that it's set against, may not have kept the crystal's state of spins and orbitals. So its figures are unreliable, and none is given as a value."], "on_the_method": {"known_error": "None applies, since it gives no value."}}, "run_times": {"this_property": ["The learned potential PET-OMat, first guess at the structure, which DFT may not use (12 atoms): 8 s on 4 vCPUs (AMD EPYC).", "The learned potential PET-OMat, screening and relaxations of candidate slabs, 3 runs (at most 96 atoms): from 51 s (1 face) to 4.6 min (14 faces) on 16 vCPUs, summing to 6.7 min.", "r²SCAN relaxation in a fixed cell, 3 runs (24 atoms, 36 k-points, spin-polarised, cell with vacuum): from 1.8 min (5 steps) to 3.9 min (8 steps) on 16 vCPUs (AMD EPYC), summing to 8.0 min.", "r²SCAN single point, 6 runs (spin-polarised): from 1.7 min to 4.7 min (both of those: 24 atoms, 81 k-points, cell with vacuum) on 16 vCPUs, summing to 14 min.", "Together these used 7.8 vCPU-hours.", "These runs were for 3 cuts of its faces together."]}}